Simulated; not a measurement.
{"formula": "LuCuS2", "space_group": "P3m1", "property": "surface energy and band edges", "of": {"face": "(1 0 -1 3)", "terminations": ["S, with Lu at 0.62 Å beneath it as cut", "Cu, with S at 0.08 Å beneath it as cut"]}, "method": {"name": "r²SCAN on a slab", "program": "dft"}, "notes": ["The slab's two sides differ, so its energy and stress are their means, and any pair of numbers is in the order of the terminations.", "The slab is bare and stoichiometric. A learned potential (PET-OMat) chose its cut.", "The remaining notes are on the crystal's structure and ground state.", "r²SCAN puts Cu's and Ag's filled d levels too high, so such a compound's gap is typically 0.6 to 1.1 eV too narrow, and can close."], "caution": "Some of these results are doubtful; see the notes after them.", "values": {"mean_surface_energy_J_per_m2": null, "ionisation_energy_eV": null, "electron_affinity_eV": null}, "structure": {"cell": {"a": 3.839, "c": 6.069}, "sites": [["Lu", "1a", 0, 0, 0], ["Cu", "1b", "1/3", "2/3", 0.3935], ["S", "1b", "1/3", "2/3", 0.7696], ["S", "1c", "2/3", "1/3", 0.267]], "relaxed_in": "r²SCAN", "starting_structure": "a calculated one from the Materials Project", "slab": {"atoms": 40, "thickness_A": 17.3, "surface_cell": {"a": 3.84, "b": 11.83, "gamma": 80.7}}}, "ground_state": {"method": "r²SCAN", "program": "dft", "energy_above_hull_meV_per_atom": 0, "magnetic_order": "none"}, "notes_on_the_results": {"notes": ["As cut, the slab seems to have an electric field inside, from a polar cut or from charge that passes between its sides, and it wasn't relaxed. Another termination of this face needn't have one. Such a field tilts a slab's levels, and makes its energy depend on its thickness. So its figures are unreliable, and none is given as a value.", "The cut breaks 6.7 Cu–S (2.28 to 2.35 Å) and 4.5 Lu–S (2.62 to 2.75 Å) bonds per nm², besides 4.5 Lu–Cu (3.26 Å) contacts, for the two new faces together."], "on_the_method": {"known_error": "None applies, since it gives no value."}}, "run_times": {"this_property": ["The learned potential PET-OMat, first guess at the structure, which DFT may not use (4 atoms): 18 s on 4 vCPUs (AMD EPYC).", "The learned potential PET-OMat, screening and relaxations of candidate slabs, 5 runs (at most 128 atoms): from 30 s (1 face) to 1.8 min (12 faces) on 16 vCPUs, summing to 4.6 min.", "r²SCAN single point, 17 runs: from 22 s (28 atoms, 18 k-points, cell with vacuum) to 8.6 min (80 atoms, 45 k-points, cell with vacuum) on 16 vCPUs (Intel Xeon), summing to 33 min.", "r²SCAN single point, 13 runs: from 6 s (4 atoms, 198 k-points) to 2.4 min (4 atoms, 2,760 k-points) on 4 vCPUs, summing to 12 min.", "r²SCAN relaxation in a fixed cell, 6 runs (cell with vacuum): from 32 s (28 atoms, 10 k-points, 5 steps) to 3.5 min (80 atoms, 6 k-points, 6 steps) on 16 vCPUs (Intel Xeon), summing to 8.7 min.", "r²SCAN single point with band energies, 3 runs (cell with vacuum): from 87 s (40 atoms, 18 k-points, bands at 21 k-points) to 5.4 min (80 atoms, 16 k-points, bands at 15 k-points) on 16 vCPUs (Intel Xeon), summing to 11 min.", "r²SCAN single point with band energies (4 atoms, 144 k-points, bands at 1 k-point): 5 s on 4 vCPUs (Intel Xeon).", "HSE06 single point with band energies (4 atoms, 144 k-points, bands at 1 k-point): 13 s on 16 vCPUs (Intel Xeon).", "HSE06 single point, 3 runs (cell with vacuum): from 1.9 min (28 atoms, 4 k-points) to 6.0 min (56 atoms, 5 k-points) on 16 vCPUs (Intel Xeon), summing to 11 min.", "Together these used 19 vCPU-hours.", "These runs were for 6 cuts of its faces together."]}}